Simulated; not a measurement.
{"formula": "Ba3Au3In", "space_group": "C2/m", "property": "Mössbauer parameters", "of": {"nucleus": "197Au"}, "method": {"name": "r²SCAN", "program": "dft", "known_error": "Those of linear gold(I) were 11 to 38% too small, and those of square-planar gold(III) up to 1.9 mm/s off, most of all where the measured one is near zero."}, "notes": ["Spin–orbit coupling is left out, which can move the gradients at and beside Au and In. In our tests it moved some heavy elements' by next to nothing, and Bi's in Bi₂Se₃ by over half.", "The line was fitted to shifts from −1.47 to +2.45 mm/s, so one outside that range may be further off."], "caution": "The crystal's structure or ground state is in some doubt; see the notes after the results.", "structure": {"cell": {"a": 12.742, "b": 4.588, "c": 16.439, "beta": 108.84}, "sites": [["Ba", "4i", 0.0174, 0, 0.379], ["Ba", "4i", 0.104, 0, 0.9249], ["Ba", "4i", 0.2317, 0, 0.2341], ["Au", "4i", 0.376, 0, 0.4613], ["Au", "4i", 0.3904, 0, 0.9215], ["Au", "4i", 0.4832, 0, 0.7735], ["In", "4i", 0.2543, 0, 0.5833]], "relaxed_in": "r²SCAN", "starting_structure": "a calculated one from the Alexandria database"}, "values": {"sites": {"Au1": {"isomer_shift_mm_per_s": null, "quadrupole_splitting_mm_per_s": 1.45, "Vzz_1e21_V_per_m2": 12.9, "asymmetry": 0.62, "Vzz_axis": "at 81° to its shortest bond (to In)"}, "Au2": {"isomer_shift_mm_per_s": null, "quadrupole_splitting_mm_per_s": 1.21, "Vzz_1e21_V_per_m2": 11.2, "asymmetry": 0.32, "Vzz_axis": "along b"}, "Au3": {"isomer_shift_mm_per_s": null, "quadrupole_splitting_mm_per_s": 1.73, "Vzz_1e21_V_per_m2": 15.9, "asymmetry": 0.42, "Vzz_axis": "along b"}}}, "ground_state": {"method": "r²SCAN", "program": "dft", "energy_above_hull_meV_per_atom": 37, "magnetic_order": "none"}, "notes_on_the_results": {"notes": ["The parameters are for atoms at rest. Velocities are for the γ ray of 77.3 keV. The splitting has the sign of eQVzz, for the ground level's tabulated quadrupole moment Q of +547 mb (Stone, IAEA, INDC(NDS)-0833, 2021). A site's number counts its element's sites in the structure's order.", "At Au1 the isomer shift comes out as +5.04 mm/s.", "At Au2 the isomer shift comes out as +6.71 mm/s.", "At Au3 the isomer shift comes out as +6.90 mm/s.", "By Löwdin's projections in the DFT code, Au1's d orbitals hold 9.66 electrons, and dxy + dx²−y² − (dxz + dyz)/2 − dz² is −0.01, with z along the axis of Vzz; Au2's d orbitals hold 9.73 electrons, and dxy + dx²−y² − (dxz + dyz)/2 − dz² is 0.00, with z along the axis of Vzz; Au3's d orbitals hold 9.72 electrons, and dxy + dx²−y² − (dxz + dyz)/2 − dz² is +0.01, with z along the axis of Vzz. These counts move charge from anions to cations, so they compare only between sites with like neighbours, and to about 0.03 electron. A positive imbalance makes Vzz more positive, but uneven p orbitals, which aren't counted, often outweigh it.", "The isomer shift is against a source in Pt, from the density at the nucleus by a straight line that is fitted to the measured shifts of 12 sites. It misses those by nearly a fifth of their range, so the shift isn't given as a value.", "The remaining notes are on the crystal's structure and ground state.", "Another structure of this formula, one built by analogy with a form of Ca₃Au₃In, in space group Pnma, lies 18 meV per atom below the crystal."]}, "run_times": {"this_property": ["r²SCAN single point with electric field gradients (14 atoms, 432 k-points): 76 s on 16 vCPUs (Intel Xeon).", "r²SCAN single point with electric field gradients on a coarser k-mesh as a check (14 atoms, 216 k-points): 50 s on 4 vCPUs (Intel Xeon).", "r²SCAN single point (14 atoms, 216 k-points): 50 s on 16 vCPUs (Intel Xeon).", "Together these used 37 vCPU-minutes."]}}